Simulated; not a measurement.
{"formula": "Cd2B2O5", "space_group": "P-1", "property": "point defect", "of": {"defect": "B vacancy", "site": ["B", "2i", 0.3227, 0.8745, 0.1813]}, "method": {"name": "HSE06 supercell at one k-point, with the atoms held where r²SCAN left them after a search in PBEsol, and corrected for its size", "program": "VASP 6.6.1, with our DFT code for the band gap and the permittivities, and pydefect 0.10.1 for the correction"}, "notes": ["VASP then ran HSE06 on six of the defect's structures and on the perfect cell, with the atoms held. Those are the states that were stable in r²SCAN or might become so, and the hybrid hasn't tested any other charge. The valence-band top is the perfect cell's highest level, moved by r²SCAN's step from its k-point to the true top, and the gap of 4.4 eV is HSE06's by our DFT code.", "At a charge of −1 or above, the vacancy's holes can bond the anions around it in many ways. So further starting structures brought those anions together, or moved one towards the empty site. The most promising new structures, if any, were also relaxed in r²SCAN, and count where it finds them clearly lower. A still lower one isn't ruled out.", "Only the nearest neighbours are listed, so longer bonds may be left out.", "The remaining notes are on the crystal's structure and ground state.", "The gap in r²SCAN is typically 20 to 30% too narrow, by our tests."], "caution": "Some of these results are doubtful; see the notes after them.", "values": {"host_band_gap_eV": 4.36, "stable_charges": [2, 1, 0, -1, -3], "further_charges_may_be_stable": true, "transition_levels": [{"charges": "+2/+1", "above_valence_band_eV": 0.81, "below_conduction_band_eV": 3.54}, {"charges": "+1/0", "above_valence_band_eV": 1.08, "below_conduction_band_eV": 3.27}, {"charges": "0/-1", "above_valence_band_eV": 2.48, "below_conduction_band_eV": 1.88}, {"charges": "-1/-3", "above_valence_band_eV": 3.44, "below_conduction_band_eV": 0.91}]}, "structure": {"cell": {"a": 3.45, "b": 6.372, "c": 9.965, "alpha": 105.72, "beta": 90.78, "gamma": 91.82}, "sites": [["Cd", "2i", 0.2257, 0.3473, 0.0924], ["Cd", "2i", 0.2495, 0.7764, 0.6255], ["B", "2i", 0.3227, 0.8745, 0.1813], ["B", "2i", 0.3284, 0.3274, 0.656], ["O", "2i", 0.2007, 0.0802, 0.1981], ["O", "2i", 0.2569, 0.2922, 0.5177], ["O", "2i", 0.2713, 0.705, 0.0645], ["O", "2i", 0.2737, 0.524, 0.7495], ["O", "2i", 0.4767, 0.1527, 0.6999]], "relaxed_in": "r²SCAN", "starting_structure": "a measured one from the Crystallography Open Database"}, "ground_state": {"method": "r²SCAN", "program": "our DFT code", "energy_above_hull_meV_per_atom": 0, "magnetic_order": "none"}, "notes_on_the_results": {"notes": ["Charges from +3 to −3 were calculated, in a supercell of 90 atoms whose images lie 9.5 Å apart. There, at one mean-value k-point, away from Γ, VASP relaxed 46 defect structures with PBEsol, and then, with r²SCAN, the best at each charge that the defect held. A relaxation stops, often at its first step in the second functional, once it is predicted to gain under 4 meV more in the first or 8 meV in the second, and that gain is counted. One that runs out of steps may have up to 50 meV left. The size correction (after Kumagai and Oba) uses a static permittivity of 7.3 to 11.0 by axis. Of two sites it is on the one that is lowest at a charge of −3, by 0.10 eV in PBEsol. Its other charges were started only there, and on another site its levels may differ.", "As the Fermi level rises through the gap, the defect's charge goes from +2 to +1, then 0, then −1, then −3. (+2/+1) lies 0.81 eV above the valence-band top and 3.54 eV below the conduction-band bottom. (+1/0) lies 1.08 eV above the valence-band top and 3.27 eV below the conduction-band bottom. (0/−1) lies 2.48 eV above the valence-band top and 1.88 eV below the conduction-band bottom. (−1/−3) lies 3.44 eV above the valence-band top and 0.91 eV below the conduction-band bottom. It takes more than one electron at once, but there the charge −2 lies 0.06 eV higher, so near that a negative U isn't shown.", "Counting from the valence-band top, the study from r²SCAN's energies, in the same gap, has (+2/+1) at 0.79 eV; (+1/0) at 1.25 eV; (0/−1) at 2.31 eV; (−1/−2) at 3.20 eV; (−2/−3) at 3.52 eV.", "At a charge of −3, one O atom nearby moves 1.5 Å away from the site, and then has 2 B at 1.37 to 1.52 Å. At a charge of −1, one O atom nearby moves 1.4 Å away from the site, and then has 2 B at 1.37 to 1.52 Å, and two O have formed a bond of 1.51 Å. At a charge of 0, with one unpaired electron and 95% of the atoms' spin on two O, one O atom nearby moves 1.3 Å away from the site, and then has 2 B at 1.38 to 1.53 Å, while one other O atom moves 0.7 Å, and two O have formed a bond of 1.34 Å. At a charge of +1, one O atom nearby moves 1.3 Å, and then has 1 O at 1.39 Å, while one other O atom moves 0.8 Å towards the site. At a charge of +2, with one unpaired electron and 96% of the atoms' spin on two O, one O atom nearby moves 1.2 Å, and then has 1 O at 1.28 Å, while one other O atom moves 0.8 Å towards the site, and 3 atoms have between them formed 2 O–O bonds of 1.28 to 1.54 Å.", "At a charge of +2, HSE06 leaves a force of 1.3 eV/Å, net of any in the perfect cell, on an atom, so that state might gain up to some tenths of an eV by relaxing.", "In the study in r²SCAN, the last hole at a charge of +2 is bound hardly more deeply, if at all, than one that traps itself in the perfect crystal, which gains 0.81 eV with its self-interaction avoided. So it may belong or pass to the host, and that charge may not be stable. HSE06 often makes so wide a gap too narrow, by a few tenths of an eV or, in the widest, by over 2 eV, so levels may lie further from one edge or both than is given, and one just inside the true gap may be missed."], "on_the_method": {"known_error": "This sort of defect wasn't checked systematically, but donors' levels deeper than 0.1 eV were 0.3 eV from measured ones on average, and anion vacancies' 0.5 eV."}}, "run_times": {"this_property": ["Our DFT code, r²SCAN single point (18 atoms, 48 k-points): 14 s on 4 vCPUs (Intel Xeon 6975P-C).", "Our DFT code, HSE06 single point with band energies (18 atoms, 30 k-points, bands at 1 k-point): 91 s on 16 vCPUs (Intel Xeon).", "Our DFT code, r²SCAN single point with band energies (18 atoms, 96 k-points, bands at 4 k-points): 32 s on 4 vCPUs (Intel Xeon 6975P-C).", "Our DFT code, r²SCAN DFPT Γ-point phonons, permittivity and Born charges with their ground state (18 atoms, 48 k-points, further k-points of its own for the field's response): 6 s on one H100 GPU.", "pydefect, finite-size charge corrections, 54 runs: 2 to 4 s each on 4 vCPUs, summing to 2.2 min.", "Its runs, timed or not, include those on the perfect crystal, and the semilocal search for the defect's structures."]}}